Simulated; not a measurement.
{"material": "amorphous La₉₀Hf₁₀ oxide", "family": "amorphous high-κ oxides", "design": {"base": "La", "second": "Hf", "second_percent": 10, "third": null, "third_percent": 0, "fourth": null, "fourth_percent": 0, "nitrogen": 0}, "nominal_atomic_percent": {"Hf": 3.92, "La": 35.29, "O": 60.78}, "method": "One cell of this glass, which learned potentials quenched from the melt and DFT then relaxed. One cell's values scatter about the glass's. Springs kept the hot anions from pairing. So fast a quench leaves more disorder than a real glass has, and the composition may really crystallise or unmix. VASP then calculated the cells in r²SCAN+rVV10 at one k-point, without spin. A cell counts as relaxed if no force is over 0.15 eV/Å. A learned potential proposes how the ions follow a strain or a field, and directions in which it slides are pinned. That can leave one cell's modulus a fifth too high. The moduli are Voigt's averages, an upper bound. Neighbours are counted within 1.32 times the cation's usual distance to its three nearest anions, and their means are over the cations. The mean bond length averages each kind of bond's median. The formation energy is from the elements' crystals and molecules, whose runs had their own cutoff and k-meshes, with no correction. The electrons' responses are plain r²SCAN's. The spectrum is of independent electrons on a finer mesh, with the empty bands raised by HSE06's shift. Tauc's line is fitted where α is 30,000 to 200,000 per cm, and no gap is given where it ends well below the cells' lowest transitions. The index is at 633 nm, from ε∞ in a finite field, with that spectrum's dispersion.", "check_against_measurements": {"summary": "Against measurements on dense films and bulk glasses of oxides and oxynitrides, this method's mean error, and its root-mean-square error in a change, were: density 1% low and 5% (45 cases); Young's modulus 18% low and 21% (29 cases); index 1% high and 3% (34 cases); dielectric constant κ 3% low and 37% (76 cases); Tauc gap 13% low and 23% (31 cases, and 1 with no value). Over amorphous materials of all sorts, they were 1% high and 2% for 50 bond lengths, and 1% high and 13% for 53 coordination numbers. No formation energy or thermal conductivity was compared.", "properties": {"density": {"bar": "met", "least_change_taken_as_resolved": "12%"}, "Young's modulus": {"bar": "missed, with an error in a change of 21% (23% among films), against a bar of 11% and 64% for predicting no change", "least_change_taken_as_resolved": "26%"}, "refractive index": {"bar": "missed, with an error in a change of 4.1% among films, against a bar of 3.5% and 19% for predicting no change", "least_change_taken_as_resolved": "7%"}, "dielectric constant κ": {"bar": "missed, with an error in a change of 37% (45% among films), against a bar of 15% and 90% for predicting no change", "least_change_taken_as_resolved": "57%"}, "Tauc gap": {"bar": "missed, with an error in a change of 23%, against a bar of 9% and 39% for predicting no change", "least_change_taken_as_resolved": "26%"}, "mean bond length": {"bar": "missed, with an error in a change of 2.7% among films, against a bar of 2% and 22% for predicting no change", "least_change_taken_as_resolved": "4%"}, "mean coordination number": {"bar": "missed, with an error in a change of 13% (15% among films), against a bar of 10% and 69% for predicting no change", "least_change_taken_as_resolved": "17%"}}}, "known_limit": "In the comparison with measurements, five of nine films with much La or Zr had a calculated κ of 1.6 to 1.8 times the measured one, though two of LaLuO₃ had a third too little. So a rise in κ that comes from adding either may not be real.", "atoms_in_the_cell": {"Hf": 4, "La": 36, "O": 62}, "density_g_per_cm3": 6.604, "youngs_modulus_gpa": 83.313, "mean_coordination": 6.45, "mean_bond_length_angstrom": 2.428, "formation_energy_ev_per_atom": -3.692, "static_dielectric_constant": 27.67, "refractive_index": 2.098, "tauc_gap_ev": 5.004, "bulk_modulus_gpa": 86.434, "shear_modulus_gpa": 31.102, "electronic_dielectric_constant": 4.262, "hse06_gap_between_levels_at_gamma_ev": 4.834, "failures": [], "structure_from_the_learned_potential": {"cubic_cell_side_angstrom": 11.924, "positions_angstrom": {"Hf": [[9.563, 0.112, 2.76], [2.641, 10.114, 2.658], [4.089, 1.952, 9.337], [7.732, 6.576, 2.126]], "La": [[4.691, 4.63, 7.268], [10.187, 1.394, 11.465], [8.03, 5.161, 5.326], [10.464, 1.825, 5.617], [10.637, 7.252, 7.902], [5.796, 4.407, 11.245], [4.411, 11.031, 5.316], [8.931, 7.725, 11.091], [0.618, 10.39, 5.294], [8.37, 10.27, 5.55], [2.267, 3.309, 11.905], [2.888, 9.069, 7.947], [9.54, 10.827, 8.682], [1.662, 6.373, 5.661], [0.991, 0.175, 8.514], [10.974, 4.876, 11.657], [11.889, 9.888, 11.493], [0.675, 1.145, 2.377], [10.542, 8.263, 2.7], [4.36, 1.092, 2.137], [2.865, 6.288, 9.94], [4.61, 4.193, 3.567], [0.488, 3.704, 8.518], [6.873, 7.41, 7.941], [11.292, 4.459, 3.184], [5.074, 7.761, 4.416], [1.896, 6.864, 1.89], [8.475, 4.044, 8.967], [8.072, 3.153, 2.157], [6.668, 1.05, 11.52], [6.723, 1.69, 6.125], [3.424, 10.869, 11.269], [5.318, 7.989, 11.87], [6.883, 10.112, 2.193], [6.152, 10.576, 9.025], [2.429, 2.065, 5.436]], "O": [[8.532, 8.364, 1.32], [5.763, 2.942, 1.55], [6.382, 5.412, 9.11], [0.276, 6.541, 3.69], [3.136, 9.162, 4.547], [10.566, 3.164, 9.767], [4.779, 1.359, 4.493], [9.897, 5.969, 9.908], [10.748, 11.415, 1.144], [0.85, 4.943, 1.302], [8.828, 8.805, 7.365], [3.934, 5.913, 0.036], [6.055, 3.781, 5.477], [11.2, 11.745, 10.08], [6.401, 9.801, 4.568], [5.089, 9.404, 7.236], [9.428, 3.672, 4.272], [6.768, 5.112, 3.119], [4.218, 11.818, 9.212], [6.051, 7.844, 2.296], [3.057, 4.281, 5.553], [8.756, 7.031, 3.848], [1.046, 4.995, 10.405], [4.609, 10.773, 2.825], [2.231, 11.581, 1.236], [11.406, 7.759, 0.556], [8.708, 5.942, 7.424], [3.805, 4.1, 9.705], [3.169, 6.574, 7.631], [0.266, 2.391, 0.26], [4.231, 2.213, 7.333], [4.113, 1.509, 11.508], [7.769, 0.454, 1.722], [5.703, 10.604, 11.862], [8.491, 0.696, 4.609], [2.229, 11.811, 3.982], [7.308, 11.541, 7.234], [3.092, 8.883, 1.083], [1.667, 10.162, 9.833], [2.325, 11.107, 6.758], [7.023, 6.266, 0.142], [9.086, 10.135, 3.312], [8.16, 11.919, 10.202], [10.151, 2.013, 2.096], [5.953, 6.439, 6.062], [9.388, 5.307, 1.608], [2.021, 2.011, 9.607], [2.774, 2.668, 2.389], [6.072, 2.464, 9.659], [3.979, 8.499, 10.035], [11.179, 0.105, 4.035], [0.043, 5.447, 7.038], [0.748, 8.38, 6.709], [0.403, 2.695, 4.248], [8.549, 2.893, 6.973], [0.629, 1.974, 6.965], [7.04, 8.586, 10.028], [0.781, 9.359, 2.969], [10.955, 11.434, 6.925], [8.204, 2.993, 11.656], [3.44, 6.252, 3.536], [10.476, 8.974, 9.83]]}}, "structure_relaxed_by_dft": {"cubic_cell_side_angstrom": 11.903, "positions_angstrom": {"Hf": [[9.543, 0.122, 2.757], [2.631, 10.107, 2.657], [4.087, 1.945, 9.304], [7.722, 6.57, 2.134]], "La": [[4.677, 4.624, 7.257], [10.18, 1.388, 11.438], [8.008, 5.152, 5.326], [10.45, 1.818, 5.628], [10.624, 7.235, 7.881], [5.784, 4.391, 11.237], [4.413, 11.011, 5.333], [8.921, 7.68, 11.073], [0.616, 10.37, 5.291], [8.367, 10.261, 5.541], [2.274, 3.293, 11.881], [2.878, 9.048, 7.944], [9.536, 10.769, 8.687], [1.671, 6.377, 5.633], [1.007, 0.181, 8.513], [10.958, 4.846, 11.654], [11.866, 9.875, 11.498], [0.673, 1.149, 2.371], [10.527, 8.242, 2.689], [4.392, 1.088, 2.139], [2.872, 6.268, 9.93], [4.585, 4.208, 3.541], [0.506, 3.714, 8.493], [6.844, 7.4, 7.934], [11.263, 4.47, 3.217], [5.053, 7.755, 4.403], [1.866, 6.864, 1.857], [8.469, 4.018, 8.955], [8.058, 3.152, 2.153], [6.674, 1.049, 11.472], [6.727, 1.693, 6.098], [3.418, 10.847, 11.256], [5.311, 7.965, 11.856], [6.879, 10.091, 2.192], [6.137, 10.566, 9.015], [2.428, 2.074, 5.415]], "O": [[8.516, 8.354, 1.309], [5.753, 2.971, 1.534], [6.346, 5.431, 9.121], [0.261, 6.559, 3.681], [3.111, 9.148, 4.559], [10.558, 3.124, 9.721], [4.788, 1.343, 4.479], [9.893, 5.931, 9.895], [10.729, 11.389, 1.141], [0.846, 4.906, 1.328], [8.826, 8.792, 7.337], [3.93, 5.883, 0.05], [6.033, 3.775, 5.455], [11.186, 11.708, 10.063], [6.391, 9.779, 4.562], [5.073, 9.367, 7.231], [9.387, 3.659, 4.257], [6.744, 5.121, 3.118], [4.187, 11.786, 9.182], [6.046, 7.839, 2.295], [3.027, 4.299, 5.565], [8.753, 7.017, 3.855], [1.049, 4.994, 10.404], [4.598, 10.74, 2.811], [2.214, 11.556, 1.229], [11.418, 7.71, 0.569], [8.672, 5.93, 7.423], [3.795, 4.078, 9.669], [3.152, 6.561, 7.626], [0.277, 2.373, 0.255], [4.17, 2.202, 7.303], [4.139, 1.525, 11.471], [7.74, 0.473, 1.716], [5.695, 10.609, 11.844], [8.47, 0.706, 4.576], [2.223, 11.79, 3.965], [7.243, 11.515, 7.187], [3.071, 8.869, 1.071], [1.66, 10.123, 9.84], [2.318, 11.089, 6.754], [7.013, 6.236, 0.163], [9.081, 10.121, 3.305], [8.16, 11.894, 10.165], [10.133, 2.013, 2.081], [5.924, 6.432, 6.05], [9.371, 5.317, 1.604], [2.022, 2.007, 9.593], [2.794, 2.653, 2.399], [6.08, 2.444, 9.576], [3.997, 8.482, 10.015], [11.15, 0.107, 4.028], [0.043, 5.449, 7.012], [0.721, 8.376, 6.707], [0.394, 2.703, 4.252], [8.555, 2.883, 6.952], [0.631, 1.968, 6.962], [7.053, 8.598, 10.015], [0.773, 9.35, 2.958], [10.896, 11.42, 6.9], [8.2, 3.001, 11.621], [3.41, 6.247, 3.514], [10.482, 8.922, 9.818]]}}, "run_times": ["melt and quench on the learned potential PET-MAD-S 1.6 (with VASP's single points, to correct its pressure), 6 runs (102 atoms): 10,028 to 26,637 s each on 4 vCPUs (AMD EPYC, Intel Xeon).", "r²SCAN+rVV10 relaxation in VASP, 6 runs (102 atoms): 509 to 2,865 s each on 16 vCPUs (AMD EPYC, Intel Xeon).", "r²SCAN response to a field in VASP, 4 runs (102 atoms): 3,051 to 8,748 s each on 16 vCPUs (AMD EPYC, Intel Xeon).", "r²SCAN+rVV10 force constants in VASP, 4 runs (102 atoms): 1,231 to 3,562 s each on 16 vCPUs (AMD EPYC, Intel Xeon).", "r²SCAN+rVV10 elastic constants in VASP, 6 runs (102 atoms): 2,759 to 6,275 s each on 16 vCPUs (AMD EPYC, Intel Xeon).", "HSE06 levels in VASP, 4 runs (102 atoms): 638 to 1,429 s each on 16 vCPUs (AMD EPYC, Intel Xeon).", "r²SCAN optical spectrum in VASP, 4 runs (102 atoms): 1,620 to 2,307 s each on 16 vCPUs (AMD EPYC, Intel Xeon).", "r²SCAN response to a field in VASP (again, by damped steps, as the Born charges had missed their sum rule) (102 atoms): 3,422 s on 16 vCPUs (Intel Xeon)."]}